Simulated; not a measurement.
{"step": "SiH3N(CH3)2* → SiH2N(CH3)2* + H*", "covered_by": "PF3*, 3 in the cell, or 2.6 a nm²", "face": "NiSi(111)", "about": "Part of a network of reactions for the thermal atomic layer deposition of NiSi on itself. The slab was cut from the crystal at rev-vdW-DF2's lattice (a = 5.156, b = 3.364, c = 5.600 Å), and is 8.2 Å thick, with its lowest 57% of atoms held and Ni and Si outermost. In rev-vdW-DF2 it had the lowest surface energy, by only 1 to 3%, of 39 endings of 9 low-index faces that aren't polar, each in its smallest cell, at chemical potentials midway between those of the film's equilibria with its two neighbouring solids. In rev-vdW-DF2's tests of this slab with Cl, CO and an adatom, a finer k-mesh than the energies' moved an energy of adsorption by up to 0.01 eV (0.8%), a wider cell (where the site was the same) by 0.009 eV (0.7%), and more held layers by 0.03 eV (2.3%), where the percentages are of those energies' mean size.", "method": "Plane-wave PAW DFT in our DFT code. rev-vdW-DF2 made the structures and vibrations, from starts that learned potentials proposed, and r²SCAN+rVV10, optB88-vdW and RPBE are single points on those structures. optB88-vdW is close kin to rev-vdW-DF2, so their agreement shows little. RPBE has no dispersion, so it binds large fragments too weakly, to the slab and to each other. A star marks what is adsorbed. Energies are electronic, with no zero-point energy unless they say so. PET-MAD ran with D3 dispersion. The slab is Ni42Si48, with its lowest 51 atoms held, in a cell of 1.16 nm² by 25 Å, with a dipole correction. Its k-mesh is 2×2 shifted for structures and 3×3 shifted for energies, which are extrapolated from a Gaussian smearing of 0.2 eV. Each energy had a search for lower electronic states. rev-vdW-DF2's also tested for a magnet, and the other methods have spin only where it found one. In a bond or a structure the slab's atoms are marked (s) and the layer's (l), and z is from the slab's highest atom under the layer alone. Atoms count as bonded within 1.22 times the sum of their covalent radii plus 0.1 Å, and hollows of different stacking aren't told apart. Wavenumbers are with the slab held still, so by the reduced mass the stretch of a bond to one of its atoms is too low, by up to about half where that atom is much the lighter. The layer is held still too, so the stretch of a heavy atom's bond to one of its light atoms can be several times too low. The layer's copies are spectators, and whatever the equation names is added to them. Every structure has that same count, which stay whole on the slab but are arranged anew, and its energy is taken against the layer alone, as its own search arranged it, which needn't be the lowest way. What is added can squeeze the spectators into the rest of a small cell, which can cost more than on a wide face at this coverage. Only a metal atom that is added, bare or in a complex, may bond to spectators, and not if one of its ligands is their like. Any other bond to one counts as another species, and so as another step. Whether such a layer would form, or last at a process's temperature, isn't tested here. Each reactant and product is at its lowest found, in a cell of its own with the whole layer. But SiH3N(CH3)2* was sought by landing the free molecule, so a lower form may lie behind a barrier. A path may pass through such a form, and the values still count from the given one.", "the_layer_alone_in_rev-vdW-DF2": {"copies_by_their_bonds": {"P to 1 Ni": 3}}, "search": "The learned potential PET-MAD began 18 scans and 40 guesses with the bonds half made, tried tops in 64 further arrangements of the spectators, and refined the lowest. DFT tried 3 of its lowest paths, and a lower one may exist. Moves between sites, of the spectators too, are taken to be faster than the step.", "known_errors": ["Against 15 barriers of small molecules on Ru, Rh, Ir and NiAl, derived from measurements (three are those of functionals that match molecular beams, one of them RPBE), the mean absolute error was 0.41 eV (46% of the mean size) in rev-vdW-DF2, 0.50 (55%) in r²SCAN+rVV10, 0.35 (39%) in optB88-vdW and 0.16 (18%) in RPBE. On average rev-vdW-DF2 put the 7 from the gas 0.56 eV (77%) too low, the 5 splittings on the surface 0.29 eV (31%) too low and the 3 recombinations 0.28 eV (22%) too high. In rev-vdW-DF2, 29 differences between them of over 0.2 eV (0.87 on average) were 58% off, and 86% had the right sign. So rev-vdW-DF2 missed our pass mark (0.2 eV and 25%, with differences under 50% off and 85% right in sign). RPBE met it. Trends between faces are barely tested. No measured case had a halogen, a precursor or a large ligand, or was on Mo or a silicide.", "That check is of clean faces. Among spectators only two values were checked, water's binding among O on Ru and CO's barrier to burning among O on Rh (with 0.44 of a layer, against the measured 0.5), and the mean absolute error was 0.18 eV (20% of the mean size) in rev-vdW-DF2, 0.33 (37%) in r²SCAN+rVV10, 0.18 (21%) in optB88-vdW and 0.27 (30%) in RPBE. These are too few for a pass.", "A lower arrangement may exist. A fragment that is no step's reactant has seldom had such a start.", "Of 161 random states and tops on covered faces, a search twice as long from another seed found one lower by over 0.1 eV for 29 (18%), by 1.12 eV at most, and only a higher one for 25. It found one for 1 of the 2 that had none.", "In 14 random cases with no spin in the narrower cells, VASP's r²SCAN+rVV10 gave the saddles' heights over their two ends within 0.008 eV of this program's on average (1.0% of their mean size), and 0.04 eV at worst."], "outcome": "The top is a saddle that was converged on DFT's forces, with a negative curvature along its mode. DFT relaxations from its two sides gave the structures before and after it. Those could stop at 0.05 eV/Å, so either may be a shelf and no true minimum.", "top_above_the_reactants_eV": {"covered": {"rev-vdW-DF2": 0.44, "r²SCAN+rVV10": 0.39, "optB88-vdW": 0.46, "RPBE": 0.6, "range": "0.21 eV, 44% of their mean size (0.07 eV without RPBE)"}, "clean": {"rev-vdW-DF2": 0.08, "r²SCAN+rVV10": 0.06, "optB88-vdW": 0.13, "RPBE": 0.12}}, "top_above_the_free_molecule_eV": {"covered": {"rev-vdW-DF2": -0.75, "r²SCAN+rVV10": -1.04, "optB88-vdW": -0.73, "RPBE": 1.01, "range": "2.05 eV, 232% of their mean size (0.31 eV without RPBE)", "signs": "differ, but only by RPBE's"}, "clean": {"rev-vdW-DF2": -1.13, "r²SCAN+rVV10": -1.33, "optB88-vdW": -1.11, "RPBE": 0.03}}, "rise_of_the_top_from_the_clean_face_eV": {"rev-vdW-DF2": 0.38, "r²SCAN+rVV10": 0.3, "optB88-vdW": 0.38, "RPBE": 0.98, "range": "0.68 eV, 133% of their mean size (0.08 eV without RPBE)", "signs": "agree"}, "entrance": "PET-MAD pressed the molecule through the layer onto the slab and lifted it off in several ways, and DFT relaxed only the highest point of the lowest one or two, with the height of its centre held and springs that keep its bonds from stretching far, which can raise it. A point whose layer then moved by over 0.8 Å is passed over, so the easiest way in may be lower. It lay 4.6 Å from the slab, and at -0.15 eV against the free molecule in rev-vdW-DF2. So no clear barrier over the gas was seen, but the potential may hide one further in. The layer moved by up to 0.3 Å in that relaxation, so a point further in may lie higher.", "rates": {"about": "By transition-state theory, at kT/h over the highest in free energy of the top and the two sides, with no tunnelling, diffusion or count of equivalent paths. Where two fragments meet, a constant is per site, and is to be multiplied by both coverages. The adsorbate's atoms vibrate harmonically on a rigid slab, with imaginary modes and those under 50 cm⁻¹ raised to that, which understates the entropy of what is loosely bound. They leave out the layer's own vibrations and the entropy of its arrangements. The products apart have no energy here, so no rise to them is counted.", "°C": [200, 300, 400], "forward": {"rev-vdW-DF2_zero_point_change_to_the_top_eV": -0.01, "rev-vdW-DF2_prefactor_over_the_top_at_300_°C_per_s": "3.5e+12", "log10_rate_constant_per_s": {"rev-vdW-DF2": [8.0, 8.8, 9.4], "r²SCAN+rVV10": [8.5, 9.2, 9.8], "optB88-vdW": [7.7, 8.6, 9.2], "RPBE": [6.2, 7.3, 8.1], "range": [2.3, 1.9, 1.7], "range_without_RPBE": [0.8, 0.6, 0.6]}}, "from_the_gas": {"about": "Of an ideal gas that is trapped at every collision, and then either leaves or takes this step, on 15 sites a nm². It assumes a free way to where the path begins, which may be a ready hole in the layer, so the real chance may be orders of magnitude lower.", "collisions_per_site_and_s_at_10_Pa": [9300.0, 8500.0, 7800.0], "log10_chance_per_collision_if_the_way_in_is_free": {"rev-vdW-DF2": [0.0, -0.4, -1.1], "r²SCAN+rVV10": [0.0, 0.0, 0.0], "optB88-vdW": [-0.1, -0.6, -1.2], "RPBE": [-17.7, -15.7, -14.2], "range": [17.7, 15.7, 14.2], "range_without_RPBE": [0.1, 0.6, 1.2]}}}, "in_rev-vdW-DF2": {"apart": {"SiH3N(CH3)2*": "N to 1 Si; Si to 1 Ni and 1 Si; H to 1 Ni", "H*": "H to 1 Si"}, "along_the_path": {"before": {"eV_against_the_top_on_the_structures_mesh": -0.28, "parting_Si10–H12_Å": 1.62, "bonded": "N to 1 Si; Si to 1 Ni and 1 Si; H to 1 Ni"}, "top": {"eV_against_the_top_on_the_structures_mesh": 0.0, "parting_Si10–H12_Å": 1.78, "bonded": "N to 1 Si; Si to 1 Ni and 1 Si; H to 1 Ni"}, "after": {"eV_against_the_top_on_the_structures_mesh": -0.01, "parting_Si10–H12_Å": 2.13, "bonded": "N to 1 Si; Si to 1 Ni and 1 Si; H to 1 Ni and 1 Si"}}, "at_the_top": {"bonds_to_the_slab_Å": {"N5–Si(s)": [1.94], "Si10–Ni(s)": [2.31], "Si10–Si(s)": [2.84], "H12–Ni(s)": [1.55]}, "own_bonds_Å": {"C1–N5": 1.49, "N5–C6": 1.49, "N5–Si10": 1.89, "Si10–H11": 1.49, "Si10–H12": 1.78, "Si10–H13": 1.49}, "bader_charge_e": -0.02, "bader_charges_e": {"C1": 0.28, "N5": -1.53, "C6": 0.27, "Si10": 2.28}, "work_function_eV": {"the_layer_alone": 5.04, "with_it": 4.49}, "wavenumbers_cm-1": "89 107 125 142 200 221 229 272 313 341 419 480 498 556 678 786 822 883 918 1004 1080 1106 1152 1213 1386 1413 1418 1435 1440 1451 1665 2128 2151 2939 2942 3009 3039 3062 3083", "to_the_nearest_spectators_Å": ["Si10–F(l) 2.57", "C1–F(l) 2.92", "H8–P(l) 3.06"], "structure_Å": "C1 0.00 0.00 2.70; H2 -0.52 0.96 2.64; H3 0.99 0.09 2.24; H4 0.11 -0.29 3.76; N5 -0.77 -1.05 1.98; C6 -2.15 -1.14 2.55; H7 -2.09 -1.27 3.64; H8 -2.69 -0.21 2.32; H9 -2.68 -2.00 2.12; Si10 0.09 -2.72 2.11; H11 -0.54 -3.23 3.36; H12 -1.08 -3.67 1.16; H13 1.52 -2.38 2.37; Si(s) -0.75 -0.96 0.04; Ni(s) -0.28 -3.25 -0.11; F(l) 0.84 -5.14 2.54; F(l) 1.89 2.18 3.14; P(l) -5.74 -0.10 2.07"}}, "notes": ["SiH3N(CH3)2* is bound differently on the clean face (N to 1 Si), so the two faces' values are of unlike states.", "On the clean face, the saddle's mode hardly changes the reacting Si–H distance, so it's mainly another motion, such as a turn, a slide or an approach to the slab.", "The two faces' tops are bound in unlike ways, so their difference includes a change of path.", "In RPBE the reactant lies above the free molecule at this structure, so barriers and rates from that state mean little there."], "doubts": ["Some of these results are doubtful; see the notes after them."], "notes_on_the_results": {"doubts": ["In rev-vdW-DF2 1 of 6 starts of SiH3N(CH3)2* didn't stay as they were. The lowest of those bonded to a spectator, or changed or pushed off one, 0.47 eV below the given state, which may be short-lived.", "In rev-vdW-DF2 1 of 5 starts of SiH3N(CH3)2* on the clean face didn't stay as they were. The lowest of those became SiH2N(CH3)2* + H*, 0.48 eV below the given state, which may be short-lived.", "On PET-MAD 13 of 112 starts of SiH3N(CH3)2* on the clean face broke up, so it may split as it lands. Its state is only the lowest that stayed whole.", "On a rigid slab the saddle has no imaginary mode, so its lowest one is left out of the rates."]}, "run_times": ["a search for a fragment's layers with the learned potential PET-MAD (126 atoms): 3,081 s on 16 vCPUs (AMD EPYC).", "anneals by molecular dynamics, and relaxations with a learned potential, and not DFT (102 atoms): 28 s on one shared H100.", "relaxations with a learned potential, and not DFT (102 atoms): 2 s on one shared H100.", "rev-vdW-DF2 relaxation of a slab in our DFT code, 5 runs (102 atoms): 90 to 108 s each on 16 vCPUs (AMD EPYC).", "rev-vdW-DF2 single point on a slab in our DFT code, with a search for lower electronic states, 3 runs (102 to 115 atoms): 101 to 438 s each on 16 vCPUs (AMD EPYC, Intel Xeon).", "a search for a fragment's poses with the learned potential PET-MAD (103 atoms): 1,214 s on 16 vCPUs (AMD EPYC).", "a search for a step's saddles with the learned potential PET-MAD, 2 runs (103 to 115 atoms): 1,332 to 2,598 s each on 16 vCPUs (AMD EPYC, Intel Xeon).", "a search for a fragment's poses among spectators with the learned potential PET-MAD (115 atoms): 1,708 s on 16 vCPUs (AMD EPYC).", "rev-vdW-DF2 search for a saddle and its ends in our DFT code, with the learned potential PET-MAD choosing the steps (115 atoms): 1,760 s on 16 vCPUs (Intel Xeon).", "r²SCAN+rVV10 single point on a slab in our DFT code, with a search for lower electronic states, 2 runs (102 to 115 atoms): 225 to 251 s each on 16 vCPUs (AMD EPYC).", "optB88-vdW single point on a slab in our DFT code, with a search for lower electronic states, 2 runs (102 to 115 atoms): 63 to 133 s each on 16 vCPUs (AMD EPYC, Intel Xeon).", "RPBE single point on a slab in our DFT code, with a search for lower electronic states, 2 runs (102 to 115 atoms): 51 to 105 s each on 16 vCPUs (AMD EPYC, Intel Xeon).", "rev-vdW-DF2 force constants of an adsorbate by finite differences in our DFT code, 3 runs (115 atoms): 595 to 941 s each on 16 vCPUs (AMD EPYC, Intel Xeon)."]}